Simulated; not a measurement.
{"film": "amorphous In–Ga–Zn oxide (In:Ga:Zn = 1:1:4)", "defect": "one added H", "method": "Plane-wave PAW DFT in VASP 6.6.1, with the potentials In_d, Ga_d_GW, Zn, O and H, at 450 eV, in a periodic amorphous cell of about 72 metal atoms, made self-consistent at the one k-point (¼, ¼, ¼). Each run begins with a rough one in PBEsol, which in a charged cell gives a BRMIX warning, as it starts from neutral atoms. Every run is a single point at a structure that r²SCAN relaxed in our DFT code, in a cell that a learned potential had quenched. A defect's structure is a minimum from a search about one site. It needn't be the lowest there, nor its charge the stable one. The cell has one defect for about 100 O, and a uniform background cancels any charge. Its O are matched to the perfect film's by the least movement, which also names any vacant site, and a distance from the defect is from the nearest of that site and its H. r²SCAN and LAK are meta-GGAs, and HSE06 is a screened hybrid. A quadrupole coupling, as NMR sees it, is C_Q = eQV_zz/h, where V_zz is the largest principal value in size of the electric field gradient at the nucleus, with the atoms at rest and no spin. η is that tensor's asymmetry, from 0 to 1, and near 1 the sign of C_Q means little. Q is 2.85783 for ²H, −25.58 for ¹⁷O, 772 for ¹¹⁵In, 107 for ⁷¹Ga and 122 for ⁶⁷Zn, in mb (Pyykkö, Mol. Phys. 116, 1328, 2018), the last good to 8%. The cores are frozen, so their polarisation is left out. The atoms described are any H, any hydroxyl's O, the nearest metal to any H on metal and, where electrons are trapped, the nearby metal or pair of metals whose spheres gain most s electrons in r²SCAN. Beside an H, those must also match the metals that hold the electrons in our DFT code. If that leaves no O or no metal, the most changed one is added, which is that within 4 Å whose 1s level the defect moves most, up or down. In, Ga and Zn count as bonded to O within 2.65, 2.35 and 2.5 Å, and to H within 2.45, 2.2 and 2.25, and H to O within 1.3.", "film's_making": "The film is modelled by 6 cubic, periodic and stoichiometric cells of 156 atoms, with no surface and no hydrogen of their own. A learned potential cooled each from a melt, at 10 K/ps from 1,900 to 700 K, at no pressure. 2 more of this film's cells were dropped for beginning to crystallise. r²SCAN relaxed the cells to zero pressure, though a cube keeps a shear stress of about 1 GPa, and aged them: it put a vacancy (neutral, and +2) or a proton at each O, or a hydride beside each metal atom, relaxed, undid that and relaxed again, and kept any form that was over 0.04 eV lower with no O–O or metal–metal bond. A wider search can still find lower ones. A sputtered or ALD film isn't made so, and its structure may differ.", "known_errors": "Against PySCF's r²SCAN with all electrons in 11 small molecules, the gradients at In, Ga and Zn were on average 10 to 12% too small with the usual potentials, and 2 to 4% with semicore ones, which free the next s and p shells. With either they were about 4% too small at O, and 3% too large at H. In four cells of amorphous InGaZnO₄, semicore potentials raised In's by 10%, Ga's by 9% and Zn's by 4%. No value here is corrected for that. In five defects' cells with the usual potentials, a cutoff of 600 eV or four k-points moved an element's in r²SCAN by under 1% on average. No larger cell was tried, and no second code has repeated a film.", "lab_check": "Against seven measured couplings of Zn, Ga and O in crystalline oxides and hydroxides, r²SCAN's median miss was 20%, which misses our bar of 15%, LAK's 20% and HSE06's 18%. r²SCAN's were 20 to 26% too small at three Ga, 43% at the one Zn, and up to 17% too large at three O. With semicore potentials, which we tried afterwards, its median miss was 18%. We found none at In or H, or in a film.", "series": "Quadrupole couplings: added H atoms in amorphous In–Ga–Zn oxide (In:Ga:Zn = 1:1:4)", "cell": {"name": "cell 2, site 98", "atoms_with_no_defect": "In12 Ga12 Zn48 O84", "side_Å": 12.43, "film's_density_g/cm³": 5.7}, "charge": "−1", "hydrogen_is": "a hydroxyl", "atoms_within_4_Å_of_the_defect_or_described_below,_by_their_numbers_in_this_cell,_xyz_in_Å": "H 156: 0.00 0.00 0.00; O 86: 0.69 0.65 0.22; O 98: -0.97 -1.73 -0.11; O 108: -0.71 0.46 -2.25; Zn 63: 2.35 -0.41 0.64; In 1: 0.04 -1.49 -2.03; Zn 53: -2.23 -0.75 1.00; Zn 41: 0.56 0.50 2.48; In 8: 0.53 2.10 -1.57; O 80: 1.88 -1.63 -1.05; O 132: -1.49 0.65 2.17; O 131: 0.37 -1.52 2.37; O 92: -1.26 2.52 -0.45; Ga 23: 0.11 -2.83 0.94; Zn 31: -2.45 0.92 -1.44; Ga 17: -1.45 2.30 1.35; O 83: 2.46 1.04 2.05; O 106: -3.57 0.31 0.10; O 142: 2.34 1.32 -2.62; Zn 65: 3.27 -0.49 -1.90; Zn 36: 2.89 2.44 0.67; O 138: 1.61 3.61 -0.33; O 81: 1.91 -3.30 1.12; O 91: -3.21 -1.07 -2.13; Zn 26: 4.90 1.39 -0.57", "about_this_form": ["In r²SCAN this form's highest filled level lies over the conduction edge or within 0.3 eV of it, so in a larger cell the band may take its electrons.", "Its H is bonded as at charge +1, and metals nearby trap the two further electrons. Except in Ga-rich films with no In, such forms nearly always lie over their site's form at +1 in HSE06, even with the Fermi level at the conduction edge.", "The film doesn't go back once this defect is undone, so its changes include a lasting rearrangement."], "nuclei": [{"nucleus": "²H of atom 156", "is": "a hydroxyl's H", "neighbours_(and_how_many_O_each_metal_has)": "nearest O at 0.972 and 1.99 Å; its O has Zn at 2.02 Å (4 O), Zn at 2.27 Å (5 O), In at 2.30 Å (6 O)", "C_Q_MHz": {"r²SCAN": 0.273, "LAK": 0.272, "HSE06": 0.275}, "η": {"r²SCAN": 0.01, "LAK": 0.02, "HSE06": 0.01}}, {"nucleus": "¹⁷O of atom 86", "is": "a hydroxyl's O", "neighbours_(and_how_many_O_each_metal_has)": "Zn at 2.02 Å (4 O), Zn at 2.27 Å (5 O), In at 2.30 Å (6 O); H at 0.972 Å", "from_the_defect_Å": 0.97, "in_the_perfect_film": "Zn at 1.91 Å (4 O), Zn at 1.92 Å (4 O), Zn at 1.94 Å (4 O)", "moved_from_there_Å": 1.01, "in_the_perfect_film_in_r²SCAN": {"C_Q_MHz": -3.88, "η": 0.68}, "C_Q_MHz": {"r²SCAN": -5.82, "LAK": -6.21, "HSE06": -5.84}, "η": {"r²SCAN": 0.45, "LAK": 0.38, "HSE06": 0.47}}, {"nucleus": "⁶⁷Zn of atom 36", "is": "a metal with a share of the trapped electrons", "neighbours": "O at 2.00, 2.01 and 2.03 Å; nearest metal Zn at 2.58 Å", "from_the_defect_Å": 3.85, "in_the_perfect_film": "O at 1.94, 2.01, 2.04 and 2.06 Å; nearest metal Zn at 2.92 Å", "moved_from_there_Å": 0.36, "s_electrons_gained_in_r²SCAN": 0.08, "in_the_perfect_film_in_r²SCAN": {"C_Q_MHz": 12.6, "η": 0.86}, "C_Q_MHz": {"r²SCAN": -14.3, "LAK": -13.8, "HSE06": -14.4}, "η": {"r²SCAN": 0.45, "LAK": 0.37, "HSE06": 0.36}}, {"nucleus": "⁶⁷Zn of atom 26", "is": "a metal with a share of the trapped electrons", "neighbours": "O at 1.96, 2.00 and 2.08 Å; nearest metal Zn at 2.58 Å", "from_the_defect_Å": 5.12, "in_the_perfect_film": "O at 1.91, 1.94, 1.97 and 2.03 Å; nearest metal Zn at 2.63 Å", "moved_from_there_Å": 0.42, "s_electrons_gained_in_r²SCAN": 0.06, "in_the_perfect_film_in_r²SCAN": {"C_Q_MHz": -21.4, "η": 0.21}, "C_Q_MHz": {"r²SCAN": 21.2, "LAK": 22.0, "HSE06": 22.2}, "η": {"r²SCAN": 0.87, "LAK": 0.77, "HSE06": 0.78}}], "other_atoms_within_4_Å": {"columns": "the atom (and its neighbours), its distance from the defect in Å, C_Q in MHz in the perfect film in r²SCAN, the same here in r²SCAN, LAK and HSE06, and η here in r²SCAN", "rows": ["O 98 (InGaZn, was InGaZn2) 1.99 3.48 4.24 4.04 4.38 0.13", "O 108 (In2Zn2, was In2Zn) 2.41 4.51 1.72 1.63 -1.86 0.99", "Zn 63 (4 O) 2.47 -17.9 36.7 37.5 37.0 0.26", "In 1 (5 O) 2.52 -163 -88 -87 -93 0.16", "Zn 53 (4 O) 2.55 -19.3 14.2 14.4 14.6 0.79", "Zn 41 (5 O, was 4 O) 2.59 16.2 22.0 22.6 22.4 0.11", "In 8 (6 O, was 5 O) 2.67 196 84 86 90 0.49", "O 80 (InZn3) 2.70 2.87 -1.74 -1.61 -1.91 0.64", "O 132 (GaZn3) 2.71 2.11 2.14 2.12 2.18 0.89", "O 131 (Ga2Zn) 2.84 4.89 5.53 5.27 5.67 0.23", "O 92 (In2GaZn) 2.86 -2.57 -2.26 -2.20 -2.33 0.62", "Ga 23 (5 O) 2.98 18.3 -21.3 -21.7 -22.1 0.98", "Zn 31 (5 O) 2.99 -27.2 20.7 21.3 21.1 0.96", "Ga 17 (4 O) 3.04 14.7 13.6 13.6 14.1 0.58", "O 83 (Zn4, was InZn3) 3.36 -2.70 3.54 3.27 3.63 0.39", "O 106 (Zn4) 3.58 -2.29 2.51 2.41 2.55 0.87", "O 142 (In2Zn2) 3.75 -2.89 2.94 2.81 3.20 0.43", "Zn 65 (4 O) 3.81 -28.4 -25.1 -25.4 -26.2 0.47", "O 138 (InZn3) 3.96 -2.97 2.47 2.25 2.54 0.70", "O 81 (Ga2Zn2) 3.98 3.96 -2.73 -2.63 -2.85 0.37", "O 91 (Zn4) 4.00 -2.36 -2.32 -2.24 -2.37 0.94"]}, "run_times": ["r²SCAN ground state, with core levels and field gradients, in VASP, 2 runs (156 to 157 atoms): 480 to 633 s each on 16 vCPUs (AMD EPYC).", "LAK ground state, with core levels and field gradients, in VASP (157 atoms): 452 s on 16 vCPUs (AMD EPYC).", "HSE06 ground state, with core levels and field gradients, in VASP (157 atoms): 1,958 s on 16 vCPUs (AMD EPYC)."]}